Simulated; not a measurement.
{"formula": "MoCrP2", "space_group": "P6_3/mmc", "property": "altermagnetism and spin splitting", "method": {"name": "r²SCAN", "program": "dft", "known_error": "Its classing of a given order agreed with a second analysis for all 137 antiferromagnets in our tests, so it is as sure as the calculated order and structure."}, "notes": ["The remaining notes are on the crystal's structure and ground state.", "r²SCAN puts the magnetic metals Cr, Fe and Co too low in energy beside many of their compounds, so one that has been made can seem unstable, most of all where that element is among its competing phases.", "A non-collinear magnetic order, of which none was calculated, may be lower.", "r²SCAN can give a metal moments that are too large, or that the real one lacks, and can choose the wrong order."], "caution": "The crystal's structure or ground state is in some doubt; see the notes after the results.", "values": {"is_altermagnet": false, "largest_spin_moment_within_a_sphere_μB": 2.51, "best_other_order_less_best_altermagnet_meV_per_magnetic_atom": -207}, "structure": {"cell": {"a": 3.306, "c": 12.125}, "sites": [["Mo", "2b", 0, 0, 0.25], ["Cr", "2a", 0, 0, 0], ["P", "4f", "1/3", "2/3", 0.1224]], "relaxed_in": "r²SCAN", "starting_structure": "a calculated one, made by putting other elements into a structure from the Materials Project or the Crystallography Open Database and relaxing it with the learned potential PET-OMat"}, "ground_state": {"method": "r²SCAN", "program": "dft", "energy_above_hull_meV_per_atom": 14, "magnetic_order": "antiferromagnetic"}, "notes_on_the_results": {"notes": ["In the calculated order, spins are opposed in 2/3 of the Cr–Cr pairs at 3.31 Å. The real crystal's pattern can be another.", "It isn't an altermagnet, since a translation takes one spin's atoms to the other's, which makes the two spins' bands the same at every k-point. Of the orders that were searched, the best altermagnet lies 207 meV per Cr higher. That compares the best order of each sort on the structure and k-points of the search's rougher runs, and so leaves out what each gains by relaxing.", "The remaining notes are on the crystal's structure and ground state.", "In its magnetic order, a distortion strains the crystal by up to 0.4% and shifts atoms by up to 0.06 Å, which is averaged out in the structure that is given."]}}